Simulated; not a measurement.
{"formula": "La2Ti2O7", "space_group": "Cmc2_1", "property": "band gap", "method": {"name": "HSE06, without phonons or spin–orbit coupling, but for the values that name the coupling", "program": "dft", "known_error": "In our tests on 35 oxides of early transition metals to which it gave over 4 eV, HSE06's gap was always wider than the measured one, mostly an edge of absorption, by 1.0 eV on average."}, "notes": ["HSE06's band edges were sought on its k-mesh, at points where the ground state's bands lie at or near their edges, and where its own levels pointed to a narrower gap. So a place that symmetry doesn't fix is usually taken from those bands, and is only rough.", "Coordinates of k are in the reciprocal axes of the conventional cell.", "The remaining notes are on the crystal's structure and ground state.", "A real form can lie above another if it is made at high pressure or temperature. DFT can also misrank two forms, as r²SCAN puts rutile above anatase, and hcp Co above bcc."], "caution": "The crystal's structure or ground state is in some doubt; see the notes after the results.", "structure": {"cell": {"a": 3.907, "b": 25.594, "c": 5.584}, "sites": [["La", "4a", 0, 0.0524, 0], ["La", "4a", 0, 0.2021, 0.4176], ["Ti", "4a", 0, 0.337, 0.4587], ["Ti", "4a", 0, 0.4391, 0.9979], ["O", "4a", 0, 0.0497, 0.5283], ["O", "4a", 0, 0.1535, 1.0007], ["O", "4a", 0, 0.2805, 0.6738], ["O", "4a", 0, 0.2977, 0.194], ["O", "4a", 0, 0.3829, 0.8102], ["O", "4a", 0, 0.4077, 0.3177], ["O", "4a", 0, 0.4889, 0.7384]], "relaxed_in": "r²SCAN", "starting_structure": "a calculated one from the Materials Project"}, "values": {"band_gap_eV": 4.45, "gap_type": "indirect", "valence_top_at": "near k = (0.5, 0, 0.33)", "conduction_bottom_at": "Γ", "least_direct_gap_eV": 4.62, "least_direct_gap_at": "Γ", "band_gap_with_spin_orbit_eV": 4.45}, "measured": ["Measured on La2Ti2O7 (monoclinic perovskite, P21): band gap 3.8 eV.", "Measured on La2Ti2O7 (P21): optical gap 4.0 eV."], "ground_state": {"method": "r²SCAN", "program": "dft", "energy_above_hull_meV_per_atom": 6, "band_gap_eV": 3.29, "magnetic_order": "none"}, "notes_on_the_results": {"notes": ["Spin–orbit coupling doesn't change the gap in r²SCAN on this structure, and so is taken not to change HSE06's.", "The remaining notes are on the crystal's structure and ground state.", "The crystal lies 6 meV per atom above another structure of this formula, a measured one (COD 1001022) in space group P2_1."]}, "run_times": {"this_property": ["HSE06 single point with band energies (22 atoms, 36 k-points, bands at 2 k-points): 2.2 min on 16 vCPUs (AMD EPYC).", "r²SCAN+SOC single point with band energies (22 atoms, 40 k-points, with a search for the band edges): 11 min on 16 vCPUs (AMD EPYC).", "Together these used 3.6 vCPU-hours.", "Of these, the runs added for a study of the band edges with spin–orbit coupling used 3.0 vCPU-hours."]}}